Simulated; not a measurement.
{"formula": "K2IrBr4Cl2", "space_group": "C2/m", "property": "electric field gradients and quadrupole couplings", "method": {"name": "r²SCAN+rVV10", "program": "our DFT code", "known_error": "In our tests on 74 crystals, none a known magnet or with a U, 83 quadrupole couplings lay typically 10% from the measured ones, but small ones can be far off, and in four salts with nearly degenerate d orbitals Fe's Mössbauer splittings were mostly 1.6 to 3 times too large."}, "notes": ["The gradients are for atoms at rest. Vzz is the tensor's principal value of largest size. A coupling is the size of eQVzz/h, for the isotope's tabulated quadrupole moment Q (Stone, IAEA, INDC(NDS)-0833, 2021). A site's number counts its element's sites in the structure's order. The gradients are calculated with harder PAW data than usual, which can change the gradients at elements other than Ir by about a tenth.", "Spin–orbit coupling is left out, which can move the gradients at and beside Ir. In our tests it moved some heavy elements' by next to nothing, and Bi's in Bi₂Se₃ by over half.", "The gradient at Ir is less sure than the known error says. In our repeats of gradients over 0.3 × 10²¹ V/m² that passed our other checks, our DFT code's and VASP's sizes differed by over a quarter at 17 of 48 sites of Ni and 12 of 44 of Ir, against 4% of all others.", "The gradients are those of the magnetic state, whose order, uneven filling of the orbitals or slight distortion can give a site a gradient or an asymmetry that the structure's symmetry forbids. Where it makes a site's atoms differ, the largest is given. An NQR line leaves out the hyperfine field of that order, which would split it.", "The remaining notes are on the crystal's structure and ground state.", "The ground state's two gaps alone don't show whether spin–orbit coupling has inverted the bands.", "Without a U, the gap in r²SCAN+rVV10 of a compound with moments on an open d shell can be several times too narrow.", "The magnetic orders were compared without spin–orbit coupling, which is strong on Ir, and can change which is lowest.", "r²SCAN+rVV10 can choose the wrong magnetic order, or give one to a crystal that really has none."], "caution": "Some of these results are doubtful; see the notes after them.", "values": {"sites": {"K": {"Vzz_1e21_V_per_m2": -0.26, "asymmetry": 0.86, "isotope": "39K", "quadrupole_coupling_size_MHz": 0.372, "highest_NQR_line_MHz": 0.208}, "Br1": {"Vzz_1e21_V_per_m2": 44.4, "asymmetry": 0.01, "isotope": "79Br", "quadrupole_coupling_size_MHz": 332, "highest_NQR_line_MHz": 166}, "Br2": {"Vzz_1e21_V_per_m2": 42.4, "asymmetry": 0.33, "isotope": "79Br", "quadrupole_coupling_size_MHz": 317, "highest_NQR_line_MHz": 161}, "Cl": {"Vzz_1e21_V_per_m2": 20.1, "asymmetry": 0.33, "isotope": "35Cl", "quadrupole_coupling_size_MHz": 39.7, "highest_NQR_line_MHz": 20.2}}}, "structure": {"cell": {"a": 9.432, "b": 10.878, "c": 6.792, "beta": 134.12}, "sites": [["K", "4h", 0, 0.2341, 0.5], ["Ir", "2a", 0, 0, 0], ["Br", "4g", 0, 0.2304, 0], ["Br", "4i", 0.2996, 0, 0.4958], ["Cl", "4i", 0.194, 0, 0.9056]], "relaxed_in": "r²SCAN+rVV10", "starting_structure": "a calculated one, made by putting other elements into a structure from the Materials Project or the Crystallography Open Database and relaxing it with the learned potential PET-OMat"}, "ground_state": {"method": "r²SCAN+rVV10", "program": "our DFT code", "energy_above_hull_meV_per_atom": 2, "magnetic_order": "antiferromagnetic", "kind_of_order_is_decided_in_this_method": false}, "notes_on_the_results": {"notes": ["By Löwdin's projections, Ir's d orbitals hold 7.51 electrons, and dxy + dx²−y² − (dxz + dyz)/2 − dz² is −0.54, with z along the axis of Vzz. These counts move charge from anions to cations, so they compare only between sites with like neighbours, and to about 0.03 electron. A positive imbalance makes Vzz more positive, but uneven p orbitals, which aren't counted, often outweigh it.", "Where the asymmetry is near 1, Vzz's sign and axis say little.", "The remaining notes are on the crystal's structure and ground state.", "The magnetic order is undecided, since the lowest states are too close to rank with confidence.", "Against the structure on which the magnetic orders were first compared, the lowest one's relaxation strains the crystal by up to 6.2% and shifts atoms by up to 0.35 Å."]}, "run_times": {"this_property": ["Our DFT code, r²SCAN+rVV10 single point with electric field gradients (18 atoms, 432 k-points, spin-polarised, 800 eV cutoff): 18 min on 32 vCPUs (Intel Xeon).", "Our DFT code, r²SCAN+rVV10 single point with electric field gradients (18 atoms, 224 k-points, spin-polarised, 800 eV cutoff): 23 min on 16 vCPUs (Intel Xeon).", "Our DFT code, r²SCAN+rVV10 single point (18 atoms, 256 k-points, spin-polarised): 2.9 min on 16 vCPUs (Intel Xeon).", "Together these used 16 vCPU-hours."]}}